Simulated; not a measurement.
{"formula": "Y2O3", "space_group": "Ia-3", "property": "point defect", "of": {"defect": "Ca on Y's site", "site": ["Y", "8a", 0, 0, 0]}, "method": {"name": "r²SCAN supercell at one k-point, searched from several starting structures in PBEsol, corrected for its size, and set against HSE06's band edges, with the energies of the states that are stable or nearly so from a larger supercell of 160 atoms", "program": "VASP 6.6.1, with our DFT code for the band edges and the permittivity, and pydefect 0.10.1 for the correction", "known_error": "Twenty-four acceptors' levels were 0.26 eV from measured ones on average, and mostly too deep, and localised holes were up to 0.8 eV too deep; formation energies were 0.5 eV off for Schottky and Frenkel pairs, nearly all in halides, and a like calculation of neutral oxygen vacancies was 0.8 eV off; those tests had no larger supercell, with which 21 acceptors' error fell from 0.22 to 0.16 eV."}, "notes": ["Only the nearest neighbours are listed, so longer bonds may be left out. An element's sites are numbered in the order in which the structure lists them. HSE06 often makes so wide a gap too narrow, by a few tenths of an eV or, in the widest, by over 2 eV, so levels may lie further from one edge or both than is given, and one just inside the true gap may be missed. The edges' error also passes into the formation energies of charged states, and of those with a shallow or localised carrier.", "The remaining notes are on the crystal's structure and ground state.", "The gap in r²SCAN is typically 20 to 30% too narrow, by our tests."], "caution": "Some of these results are doubtful; see the notes after them.", "values": {"host_band_gap_eV": 5.65, "stable_charges": [0, -1], "further_charges_may_be_stable": true, "transition_levels": [{"charges": "0/-1", "above_valence_band_eV": 1.0, "below_conduction_band_eV": 4.65, "kind": "hole localised at the defect"}], "formation_energy_with_fermi_level_at_valence_band_top_eV": {"+1": 1.81, "0": 1.66, "-1": 2.66}, "formation_energy_with_fermi_level_in_mid_gap_eV": -0.16, "growth_for_these_energies": {"favours_the_defect": "most", "chemical_potentials_from_elements_at_0_K_eV": {"Ca": -5.34, "Y": -8.03}, "in_equilibrium_with": ["O₂ gas at 1000 K and 1 bar", "solid CaO from the Materials Project"]}, "unpaired_electrons": {"0": 1, "-1": 0}, "capture_of_a_carrier": {"charge_before": 0, "captures": "electron", "zero_phonon_line_eV": 4.65, "relaxation_energy_eV": 1.05, "mean_phonon_energy_meV": 49, "huang_rhys_factor": 21.4, "classical_barrier_to_nonradiative_capture_eV": 3.08, "emission_peak_if_radiative_eV": 3.6, "emission_width_at_300_K_eV": 0.62}}, "structure": {"cell": {"a": 10.61}, "sites": [["Y", "8a", 0, 0, 0], ["Y", "24d", 0.2826, 0, 0.25], ["O", "48e", 0.0983, 0.1408, 0.6299]], "relaxed_in": "r²SCAN", "starting_structure": "a measured one from the Crystallography Open Database"}, "ground_state": {"method": "r²SCAN", "program": "our DFT code", "energy_above_hull_meV_per_atom": 0, "magnetic_order": "none"}, "notes_on_the_results": {"notes": ["Charges from +3 to −1 were calculated, in a supercell of 80 atoms whose images lie 10.6 Å apart. There, at one mean-value k-point, away from Γ, VASP relaxed 44 defect structures with PBEsol, and then, with r²SCAN, the best at each charge that the defect held. A relaxation stops, often at its first step in the second functional, once it is predicted to gain under 4 meV more in the first or 8 meV in the second, and that gain is counted. One that runs out of steps may have up to 50 meV left. The size correction (after Kumagai and Oba) uses a static permittivity of 12.8. Each of two sites of Y had its own search through the charges. The numbers here are for the site Y1, on which the defect costs least in r²SCAN, to within 0.05 eV, at a charge of 0.", "Aligned by the mean electrostatic potential, HSE06's valence-band top lies 0.74 eV below r²SCAN's, and its conduction-band bottom 0.24 eV above r²SCAN's, whose gap is 4.67 eV with the supercell's settings. Unless it is said below, a deep level stays put while those edges move, so its depth changes by that edge's shift.", "With r²SCAN, VASP also relaxed the states that are stable or nearly so in a larger supercell, of 160 atoms whose images lie 15.0 Å apart, and corrected them likewise. That changed their energies by +0.02 eV at +1, 0.00 eV at 0 with the hole trapped and 0.00 eV at −1. The results include those changes, while the structures, the relaxation that follows a capture and any other state's energy are the first cell's. Counting from the valence-band top, the first cell alone gave (0/−1) at 1.00 eV.", "At the level (0/−1) the hole is localised on a single O (one with 1 Ca and 3 Y neighbours). Its energy is taken from the orbital that it empties, in the distorted cell with that orbital filled, since r²SCAN would spread it out, and moves with the valence-band top from r²SCAN to HSE06. It isn't known whether the defect can turn positive, since no starting structure put a second hole into the first one's distortion.", "At a charge of −1, it has 6 O at 2.37 Å, where Y had 6 O at 2.28 Å. At a charge of 0 the defect has the localised hole. 66% of its orbital is on one O, with 7% on another O nearby. The first O's 3 bonds to Y, of 2.21 to 2.30 Å, lengthen by between 0.08 and 0.18 Å, and its bond to Ca, of 2.38 Å, lengthens by 0.11 Å.", "At a charge of +1 it or the atoms near it can rearrange, but the best such structure that was found misses being stable by 0.15 eV where it comes nearest: it has 6 O at 2.23 to 2.40 Å, where Y had 6 O at 2.28 Å, and lies 0.3 Å off the site, and one O atom has moved 0.8 Å off its site.", "At a charge of 0 the defect can capture an electron from the conduction-band bottom, which frees 4.65 eV. The atoms then move, by 2.3 amu^½ Å in mass-weighted distance, and give 1.05 eV to phonons, so the emission peaks at 3.60 eV. Of that relaxation, 0.33 eV is the correction for the cell's size, mostly for the ions' polarisation beyond it. The motion and its forces are only those within the cell. By the forces that set off that motion, the phonons' mean energy is 49 meV, and so the Huang–Rhys factor is 21. That makes the band 0.53 eV wide at half its height in the cold, and 0.62 eV at 300 K. The two states' parabolas cross 3.1 eV up, which is the classical barrier to capture without light. Any error in HSE06's gap passes into these energies. Stiff modes rule the phonons' mean energy, so the Huang–Rhys factor is a lower bound. The electron is taken from its band's edge, though by this method it first traps itself in this crystal, by perhaps 0.41 eV, which would lower the zero-phonon line by as much. In our tests in GaN, this method's emission peaks were 0.15 to 0.9 eV too low.", "The levels on the other site are only for information, and are from r²SCAN's energies in the first supercell, counted from HSE06's valence-band top. On Y2 it costs 0.07 eV more in mid-gap, and has (+1/0) unsettled at 0.53 eV; (0/−1) at 1.05 eV.", "By this method a hole also traps itself in the perfect crystal, by 0.51 eV, so no more than the rest of its depth binds it to the defect.", "O₂ is taken as no richer than at 1000 K and 1 bar, and all else is at 0 K. With the Fermi level less than 2.99 eV below the conduction-band bottom its energy is below zero, so it would form until it had pushed the Fermi level back.", "The remaining notes are on the crystal's structure and ground state.", "Only estimates put some other structures of this formula higher, so one may still be lower. They rest partly on a stored DFT result in ABINIT's r²SCAN, shifted by a fit to the scale of our DFT code's r²SCAN, and partly on structures that a learned potential relaxed, and DFT didn't."]}, "run_times": {"this_property": ["Our DFT code, r²SCAN single point (40 atoms, 3×3×3 k-mesh): 11 s on 4 vCPUs (Intel Xeon 6975P-C).", "Our DFT code, HSE06 single point with band energies (40 atoms, 2×2×2 k-mesh, bands at 2 k-points): 1.7 min on 16 vCPUs (AMD EPYC).", "Our DFT code, r²SCAN single point with band energies (40 atoms, 32 k-points, bands at 4 k-points): 79 s on 4 vCPUs (AMD EPYC 7R43).", "Our DFT code, r²SCAN DFPT Γ-point phonons, permittivity and Born charges with their ground state (40 atoms, 3×3×3 k-mesh, further k-points of its own for the field's response): 6 s on one H100 GPU.", "pydefect, finite-size charge corrections, 59 runs: 2 to 5 s each on 4 vCPUs, summing to 2.5 min.", "Its runs, timed or not, include those on the perfect crystal, and any on an element, but not those behind its hull of competing phases."]}}